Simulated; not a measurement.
{"formula": "NaLi2CeBi2", "space_group": "P-3m1", "property": "orbital make-up of the electronic states", "method": {"name": "r²SCAN+rVV10, with Löwdin's projections of the states", "program": "our DFT code", "known_error": "In our tests on 61 crystals, our DFT code and VASP agreed within 0.05 eV on a centre and 1 point on a share nine times in ten, but another choice of orbitals often changes a share by 10 to 60% of itself, and typically moves a centre by 0.1 eV, or by 0.3 for an early metal's d and 0.7 for a metal's p."}, "notes": ["Our DFT code projects the states on free atoms' orbitals, made orthogonal by Löwdin's method, and our own script averages over energy, so counts and shares are approximate.", "A shell's centre is the mean energy of the middle 80% of its filled states, over all its element's atoms, and its marks are the means around their 10% and 90% points. Its count includes its share of the bonds, so a formally empty shell has one too.", "Energies are from the valence-band top, and states are counted down to −12 eV, or −17 for Ce 5d, Bi 6s and Bi 6p. A shell may have gaps between its marks, so its centre is a mean and needn't be a level. Weight in a distant band can pull a mark far out, and the centre too.", "The shares of the highest filled and the lowest empty state are means over any states that are degenerate with them. Those within 0.3 eV can differ, since a flatter band nearby can outweigh that state.", "The rest of the states lies in shells that aren't named, such as most elements' outer s, or in no orbital, as between the atoms. Most metals' empty p shells aren't projected on, so their neighbours' counts and shares take in part of that weight.", "The d shell of Ce is wide enough to take in part of the neighbours' states, so its weight in the filled states can be too high.", "These states are calculated without spin–orbit coupling, which would split Bi 6p and Ce 4f, and could mix or swap the make-up of the band edges.", "The remaining notes are on the crystal's structure and ground state.", "r²SCAN leaves the 4f electron of trivalent Ce at the Fermi level, which can make an insulator a metal. A partly filled 4f shell has several states in r²SCAN, and a calculation can end in one that is up to 0.1 eV per atom above the lowest.", "The ground state's two gaps alone don't show whether spin–orbit coupling has inverted the bands.", "In our tests on intermetallic compounds and pnictides of trivalent Ce, HSE06 narrowed the gap in over a third, and widened it in most others. So the gap in r²SCAN+rVV10 can be too wide as well as too narrow.", "With spin–orbit coupling a gap in r²SCAN+rVV10 is usually too narrow, unless the bands are inverted, so it needn't be nearer the real one than the gap without.", "r²SCAN+rVV10 can choose the wrong magnetic order, or give one to a crystal that really has none."], "values": {"filled_shells": {"Ce 5d": {"electrons_per_atom": 1.9, "centre_eV": null, "lower_mark_eV": null, "upper_mark_eV": -1.0}, "Ce 4f": {"electrons_per_atom": 1.2, "centre_eV": -0.26, "lower_mark_eV": -0.9, "upper_mark_eV": -0.2}, "Bi 6s": {"electrons_per_atom": 1.7, "centre_eV": -10.36, "lower_mark_eV": -10.6, "upper_mark_eV": -9.8}, "Bi 6p": {"electrons_per_atom": 4.3, "centre_eV": -1.83, "lower_mark_eV": -3.1, "upper_mark_eV": -0.8}}, "shares_within_0.3_eV_of_the_valence_band_top_percent": {"Ce 4f": 91, "Bi 6p": 8, "Ce 5d": 1, "the rest": 1}, "shares_within_0.3_eV_of_the_conduction_band_bottom_percent": {"Ce 4f": 84, "Ce 5d": 10, "Bi 6p": 2, "the rest": 3}, "shares_of_the_highest_filled_state_percent": {"Bi 6p": 60, "Ce 4f": 36, "the rest": 3}, "shares_of_the_lowest_empty_state_percent": {"Ce 5d": 83, "Bi 6p": 4, "the rest": 13}}, "structure": {"cell": {"a": 4.781, "c": 7.652}, "sites": [["Na", "1a", 0, 0, 0], ["Li", "2d", "1/3", "2/3", 0.1565], ["Ce", "1b", 0, 0, 0.5], ["Bi", "2d", "1/3", "2/3", 0.7463]], "relaxed_in": "r²SCAN+rVV10", "starting_structure": "a calculated one, made by putting other elements into a structure from the Materials Project or the Crystallography Open Database and relaxing it with the learned potential PET-OMat"}, "ground_state": {"method": "r²SCAN+rVV10", "program": "our DFT code", "energy_above_hull_meV_per_atom": 0, "magnetic_order": "antiferromagnetic"}, "notes_on_the_results": {"notes": ["Part of Ce 5d lies far down, among the s bands, which pull its lower mark down to −7.2 eV, and can pull its centre too, which comes out at −2.04 eV, so neither is given as a value."]}, "run_times": {"this_property": ["Our DFT code, r²SCAN+rVV10 single point with density of states (12 atoms, 96 k-points, 672-point k-mesh for the density of states, spin-polarised): 83 s on 16 vCPUs (Intel Xeon)."]}}